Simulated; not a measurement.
{"formula": "Ba3SrTi4O12", "space_group": "I4mm", "property": "elastic stiffness", "method": {"name": "r²SCAN, from the stresses under small strains with the atoms relaxed, at 0 K", "program": "dft", "known_error": "In our tests of r²SCAN on semiconductors and insulators without moments, the bulk modulus was typically 6% from the measured one (167 crystals), and the shear modulus 4%, mostly too high (57)."}, "notes": ["The remaining notes are on the crystal's structure and ground state.", "The gap in r²SCAN is typically 20 to 30% too narrow, by our tests."], "caution": "Some of these results are doubtful; see the notes after them.", "values": {"bulk_modulus_GPa": null, "shear_modulus_GPa": null, "young_modulus_GPa": null, "poisson_ratio": null, "elastically_stable": null, "elastic_constants_GPa": null, "density_g_per_cm3": 5.77}, "structure": {"cell": {"a": 7.912, "c": 8.123}, "sites": [["Ba", "2a", 0, 0, 0], ["Ba", "4b", 0, 0.5, 0.0006], ["Sr", "2a", 0, 0, 0.5089], ["Ti", "8c", 0.2492, 0.2492, 0.2591], ["O", "8c", 0.2466, 0.2466, 0.4848], ["O", "8d", 0.2476, 0, 0.7399], ["O", "8d", 0.2492, 0, 0.2408]], "relaxed_in": "r²SCAN", "starting_structure": "an ordered model of a disordered alloy, made by putting other elements into a structure from the Materials Project or the Crystallography Open Database and relaxing it with the learned potential PET-OMat"}, "ground_state": {"method": "r²SCAN", "program": "dft", "energy_above_hull_meV_per_atom": 6, "magnetic_order": "none"}, "notes_on_the_results": {"notes": ["Two cells with opposite strains lie on average 0.43 meV per atom lower than they would if their stress were linear in the strain, so the stresses give no reliable elastic constants. That happens where the structure is a shallow saddle at 0 K, so that a small strain of either sign tips its atoms off their places.", "A linear fit to the stresses all the same gives, in GPa, C₁₁ = 301, C₁₂ = 111, C₁₃ = 91.8, C₃₃ = 130, C₄₄ = 87.4, C₆₆ = 128 (atoms relaxed under strains of about 1%, x along a and y in the plane of a and b). Hill's mean of those gives a bulk modulus of 134 GPa and a shear modulus of 83.1 GPa. These numbers may be far off, and don't count as results."]}, "run_times": {"this_property": ["r²SCAN relaxation in a fixed cell for the elastic constants, 5 runs (20 atoms, 72 k-points): from 9 s (1 step) to 28 s (6 steps) on 16 vCPUs (AMD EPYC), summing to 1.7 min."]}}